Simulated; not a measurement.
{"formula": "C10H8O4", "space_group": "C2/c", "property": "effective masses", "method": {"name": "r²SCAN+rVV10 without spin–orbit coupling or phonons, as the bare bands' conductivity masses, averaged over each edge's carriers at 300 K", "program": "The DFT code and BoltzTraP2 26.3.1"}, "notes": ["A carrier's mass is the harmonic mean over directions.", "The distance to the next band is the least at one k-point, among the states within 0.1 eV of the edge.", "Coordinates of k are in the reciprocal axes of the conventional cell.", "The remaining notes are on the crystal's structure and ground state.", "In a crystal of molecules, the gap in r²SCAN+rVV10 was typically 35 to 45% narrower than by G₀W₀ in our tests."], "caution": "Some of these results are doubtful; see the notes after them.", "structure": {"cell": {"a": 11.624, "b": 8.222, "c": 9.711, "beta": 126.38}, "sites": [["C", "8f", 0.0147, 0.1662, 0.337], ["C", "8f", 0.062, 0.3139, 0.1551], ["C", "8f", 0.0831, 0.4212, 0.2981], ["C", "8f", 0.1001, 0.3111, 0.4381], ["C", "8f", 0.1425, 0.2944, 0.0854], ["H", "8f", 0.0193, 0.0553, 0.3997], ["H", "8f", 0.1414, 0.4652, 0.831], ["H", "8f", 0.1814, 0.3118, 0.5748], ["H", "8f", 0.1792, 0.1634, 0.8757], ["O", "8f", 0.0966, 0.2128, 0.9554], ["O", "8f", 0.2316, 0.1334, 0.8257]], "relaxed_in": "r²SCAN+rVV10", "starting_structure": "a measured one from the Crystallography Open Database"}, "values": {"electron_mass_mₑ": 1.8, "electron_masses_by_direction_mₑ": {"at 2° from [10−1]": 0.87, "at 15° from [101]": 2.2, "along b": 13}, "electron_density_of_states_mass_mₑ": 4.4, "effective_density_of_conduction_states_at_300_K_per_cm3": 2.3e+20, "conduction_bottom_at": "near k = (0.39, 0, −0.54)", "distance_to_the_next_conduction_band_eV": 0.14, "hole_mass_mₑ": 4.4, "hole_masses_by_direction_mₑ": {"along [10−1]": 2.0, "along b": 9.8, "at 14° from [101]": 13}, "hole_density_of_states_mass_mₑ": 7.1, "effective_density_of_valence_states_at_300_K_per_cm3": 4.8e+20, "valence_top_at": "Γ", "distance_to_the_next_valence_band_eV": 0.0}, "ground_state": {"method": "r²SCAN+rVV10", "program": "dft", "energy_above_hull_meV_per_atom": 331, "magnetic_order": "none"}, "notes_on_the_results": {"notes": ["The remaining notes are on the crystal's structure and ground state.", "Its volume ends 8% smaller than in the measured structure from which it began. The calculation leaves out thermal and zero-point expansion.", "Another structure of this formula, one from the Materials Project in space group P-1, whose strongest bonds, judged by their lengths, form chains, lies 108 meV per atom below the crystal."], "on_the_method": {"known_error": "We have no test on crystals of molecules or on bands as narrow as its holes', whose masses depend strongly on the functional, and whose real carriers often hop as small polarons."}}, "run_times": {"this_property": ["r²SCAN+rVV10 single point with band energies, 7 runs (44 atoms, 36 k-points): from 5 s (bands at 1 k-point) to 45 s (bands at 320 k-points) on 16 vCPUs, summing to 3.1 min.", "BoltzTraP2, band interpolation and Boltzmann transport (44 atoms, 8 bands, 769 irreducible k-points): 33 s on 4 vCPUs (AMD EPYC).", "Together these used 52 vCPU-minutes."]}}